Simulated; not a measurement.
{"formula": "RbCo2ScBr8", "space_group": "C2/m", "property": "effective masses", "method": {"name": "r²SCAN+U+rVV10 without spin–orbit coupling or phonons, as the bare bands' conductivity masses, averaged over each edge's carriers at 300 K", "program": "The DFT code and BoltzTraP2 26.3.1"}, "notes": ["A carrier's mass is the harmonic mean over directions.", "The distance to the next band is the least at one k-point, among the states within 0.1 eV of the edge.", "The moments are held in their order, which a real crystal may have lost at 300 K. Another order, even of nearly the same energy, can halve or double a heavy mass.", "Values are capped at 50 mₑ. A heavier mass is only rough, and the interpolation's noise can make it far too light.", "These masses can depend strongly on the U, and with the same U two codes differed by a quarter in one of our tests. Real carriers in such a crystal may hop as small polarons, which are left out.", "Coordinates of k are in the reciprocal axes of the conventional cell.", "The remaining notes are on the crystal's structure and ground state.", "In our tests on five chlorides and bromides, the gap in r²SCAN with a U was up to 1.5 eV too narrow.", "r²SCAN+U+rVV10 can choose the wrong magnetic order, or give one to a crystal that really has none."], "caution": "Some of these results are doubtful; see the notes after them.", "structure": {"cell": {"a": 10.798, "b": 7.448, "c": 9.55, "beta": 99.3}, "sites": [["Rb", "2a", 0, 0, 0], ["Co", "4i", 0.3891, 0, 0.7104], ["Sc", "2c", 0, 0, 0.5], ["Br", "4i", 0.2411, 0, 0.489], ["Br", "4i", 0.3167, 0, 0.9293], ["Br", "8j", 0.0352, 0.2479, 0.7034]], "relaxed_in": "r²SCAN+U+rVV10 (U = 2.3 eV on Co)", "starting_structure": "a calculated one from the Alexandria database"}, "values": {"electron_mass_mₑ": 13, "electron_masses_by_direction_mₑ": {"along b": 7.5, "at 2° from a": 12, "at 2° from the normal to the ab plane": "over 50"}, "electron_density_of_states_mass_mₑ": 9.1, "effective_density_of_conduction_states_at_300_K_per_cm3": 6.9e+20, "conduction_bottom_at": "zone-boundary point k = (1, 0, −0.5)", "distance_to_the_next_conduction_band_of_its_spin_eV": 0.06, "hole_mass_mₑ": 5.2, "hole_masses_by_direction_mₑ": {"along b": 3.4, "at 20° from the normal to the bc plane": 4.6, "at 20° from c": 16}, "hole_density_of_states_mass_mₑ": 5.7, "effective_density_of_valence_states_at_300_K_per_cm3": 3.4e+20, "valence_top_at": "zone-boundary point k = (0, 0, 0.5)", "distance_to_the_next_valence_band_of_its_spin_eV": 0.02}, "ground_state": {"method": "r²SCAN+U+rVV10", "program": "dft", "energy_above_hull_meV_per_atom": 79, "magnetic_order": "antiferromagnetic"}, "notes_on_the_results": {"notes": ["Electrons, whose edge lies at the zone-boundary point k = (1, 0, −0.5): 7.45 mₑ along b, 11.8 at 2° from a and 120 at 2° from the normal to the ab plane, with a harmonic mean of 13.2. Their density-of-states mass, with all bands and valleys, is 9.12 mₑ. At the edge's own wavevector, the next band of its spin lies 0.21 eV higher. Among the states within 0.1 eV of the edge, that vertical distance falls to about 0.06 eV."], "on_the_method": {"known_error": "We have no test on magnets or on bands as narrow as its electrons' and holes', whose masses depend strongly on the functional and the U, and whose real carriers often hop as small polarons."}}, "run_times": {"this_property": ["r²SCAN+U+rVV10 single point with band energies, 6 runs (12 atoms, 108 k-points, spin-polarised): from 32 s (bands at 1 k-point) to 2.9 min (bands at 320 k-points) on 16 vCPUs (Intel Xeon), summing to 9.7 min.", "BoltzTraP2, band interpolation and Boltzmann transport (12 atoms, 16 bands, 484 irreducible k-points): 9 s on 4 vCPUs (AMD EPYC).", "Together these used 2.6 vCPU-hours."]}}